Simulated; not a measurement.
{"formula": "RbLa9Ir4O24", "space_group": "I4/m", "property": "a calculation that gave no result", "of": {"calculation": "the phonons' Boltzmann equation", "settings": {"functional": "r2SCAN", "temperature": 300, "grain": 100}}, "method": {"name": "the phonons' Boltzmann equation, for the crystal as relaxed in r²SCAN", "program": "dft"}, "notes": ["The remaining notes are on the crystal's structure and ground state.", "The ground state's band edges weren't searched for again with spin–orbit coupling, so its gap with that may be too wide. The ground state's two gaps alone don't show whether spin–orbit coupling has inverted the bands.", "The magnetic orders were compared without spin–orbit coupling, which is strong on Ir, and can change which is lowest.", "r²SCAN can choose the wrong magnetic order, or give one to a crystal that really has none."], "caution": "Some of these results are doubtful; see the notes after them.", "structure": {"cell": {"a": 7.729, "c": 17.964}, "sites": [["Rb", "2a", 0, 0, 0], ["La", "2b", 0, 0, 0.5], ["La", "16i", 0.1824, 0.3161, 0.3552], ["Ir", "4c", 0, 0.5, 0], ["Ir", "4e", 0, 0, 0.2603], ["O", "4e", 0, 0, 0.1512], ["O", "4e", 0, 0, 0.3728], ["O", "8h", 0.2074, 0.633, 0], ["O", "16i", 0.0602, 0.7554, 0.2656], ["O", "16i", 0.0987, 0.3675, 0.0879]], "relaxed_in": "r²SCAN", "starting_structure": "a measured one from the Crystallography Open Database"}, "ground_state": {"method": "r²SCAN", "program": "dft", "energy_above_hull_meV_per_atom": 0, "magnetic_order": "antiferromagnetic"}, "notes_on_the_results": {"notes": ["The conductivity isn't settled, since the fitted force constants miss the cubic forces by 35.5%, where the limit is 25%. That is a failure of the fit, which in a magnet or a metal can come of the electrons changing their state as the atoms move.", "The remaining notes are on the crystal's structure and ground state.", "In its magnetic order, a distortion shifts atoms by up to 0.03 Å, which is averaged out in the structure that is given.", "Without a U, the gap in r²SCAN of a compound with moments on an open d shell can be several times too narrow.", "By the formula's charges, its Ir has four 5d electrons, and in an octahedron spin–orbit coupling usually leaves such an ion with no moment (J = 0). So the real crystal may well have no moments on Ir, and no order of them. In our tests K₂OsBr₆ and Ba₂YIrO₆ kept their moments even with the coupling, though both are really non-magnetic (Warzanowski et al., doi:10.1103/PhysRevB.108.125120, 2023; and Hammerath et al., arXiv:1707.06027, 2017)."]}, "run_times": {"this_calculation": ["Drawing of randomly displaced supercells: 4 s on 4 vCPUs (AMD EPYC).", "r²SCAN single point, 16 runs (spin-polarised): from 14 min to 52 min (both of those: 304 atoms, 12 k-points) on 32 vCPUs, summing to 6.7 h.", "r²SCAN single point, 8 runs (spin-polarised): from 13 min (228 atoms, 12 k-points) to 30 min (228 atoms, 16 k-points) on 16 vCPUs (Intel Xeon), summing to 3.2 h.", "phono3py, harmonic phonons, after a fit of force constants to given forces (38 atoms, 150 q-points): 3.1 min on 16 vCPUs (Intel Xeon).", "Together these used 265 vCPU-hours."]}}